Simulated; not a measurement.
{"series": "Guests making the same hops into vacancies of amorphous TaC, in which only the guest changes", "guest": "K", "host": "amorphous TaC", "what": "One K atom on a site of Ta, hopping into a vacancy of that site's element beside it. A real glass needn't diffuse by vacancies, which can close up, above all when it's warm.", "method": "Plane-wave PAW DFT in our DFT code, in neutral cells at the host's own lattice, with a Gaussian smearing of 0.1 eV and no vibrational terms. r²SCAN relaxed the atoms to about 0.025 eV/Å, and ran climbing-image elastic bands to 0.06, at the one k-point (¼, ¼, ¼) and without the program's default test that a top has only one unstable direction. Its energies are single points with a search for lower electronic states, on a shifted 2×2×2 mesh, with a smooth cutoff centred on 510 eV, and are extrapolated to no smearing. PBEsol and RPBE have the same structures, scaled to the host's volume in that functional, with no relaxation or search of their own, so a very low barrier can come out negative. They start from r²SCAN's state, or for a foreign guest from V to Ni afresh, with a moment on it.", "search": "The learned potential PET-MAD-S 1.6 tried 24 random vacancies, each with up to three of its nearest like atoms. 20 stayed open at both ends of a hop with a barrier, and each took its easiest such hop. r²SCAN ran 12 of them for the host's own atom, and these are among those that it confirmed. So they aren't a fair sample of all its sites, and probably favour that atom over a guest. A guest starts from that atom's band. The potential also relaxed three bowed paths for it, and r²SCAN ran the lowest that went another way, if that was about as low. Other neighbours' hops, and the vacancy's way back round the guest, weren't tried.", "definitions": "The substitution energy is that of exchanging a host atom for the guest, with both elements as reservoirs. It and the binding count from any lower state to which the host relaxed once its atom was put back (host_settled_by_eV). A vacancy's formation energy is against its own element too. The binding is positive where the guest makes the vacancy cheaper to form. The barrier is the path's top over its start. The activation over the host's own atom is the guest's barrier, less that atom's on the same hop and less the binding. An element's reference is its crystal, relaxed in each functional: body-centred cubic K; body-centred cubic Ta. A rate is (kT/h) exp(−barrier/kT), with that prefactor assumed, for a guest that is already at the start. It ignores the hop back, and so is no rate of diffusion. Neighbours lie within 0.45 Å of the sum of the two covalent radii. Charges and volumes are Bader's, and are null where the program warned of unstable basins at or beside the guest, and for Be, whose charges proved erratic. Moments are Hirshfeld's, and in a host that is otherwise no magnet a small one on the cell alone may be an artefact. atoms_near lists those within 3.6 Å of the guest, by their x, y and z from it in Å. band is at the one k-point, and gives each image's distance of the guest from its start in Å, and its energy in eV. Of the other bands, an unfinished one was usually stopped as too high, so its top is no saddle, and one to no well ends under 0.05 eV below its top. band's_warnings are the program's own codes. estimated_change_at_a_relaxed_volume_eV comes from the pressures and the bulk modulus, and isn't included in any value.", "lab_check": "This sort of host hasn't been checked. In metallic glasses, changes between guests in the main method's mean activation over the host's own atom missed those in measured activation energies of diffusion by 105% of their size.", "known_errors": "Sites differ, and one guest's barriers in one host scatter by a median 60% of their mean. A missed path leaves a barrier too high. Twice as many bowed paths from another seed moved 48 barriers by a mean of 0.000 eV (0.0% of their mean size). Going from the one k-point to the mesh moved 1309 barriers of voids and vacancies by a mean of 0.05 eV (5% of their mean size), and a 3×3×3 mesh then moved 16 voids' barriers by a mean of 0.02 eV (1% of their mean size). VASP's r²SCAN, on the same structures, differed from 23 barriers by a mean of 0.005 eV (0.5% of their mean size). The test of a top's order left 13 voids' barriers unchanged, 12 of them in metallic glasses. Three more, in trial cells of nitrides, gave no comparison, as the repeat found a lower start. No larger cell was tried.", "the_host": {"cells": "3 periodic cells with no surface, chosen from four or five for a low energy and no strong Bragg peak, though so small a cell can be partly ordered or demixed. Learned potentials quenched them from the melt (NEP89, under 1 GPa, at about 800 K/ps; PET-MAD-S 1.6 at about 400 K/ps). The learned PET-MAD-S 1.6 annealed each briefly and kept whichever of 440 or more local disturbances, swaps of unlike atoms among them, lowered it, and r²SCAN relaxed it to about zero stress. Such a glass can still settle further, and a deposited film can be more porous, less pure or crystalline.", "atoms_in_a_cell": {"C": 56, "Ta": 56}, "in_r²SCAN_without_spin": {"density_g_cm3": 13.17, "one_cell's_rough_bulk_modulus_GPa": 240, "states_at_the_Fermi_level_per_eV_and_atom": 0.29, "mean_Bader_charges_e": {"C": -1.66, "Ta": 1.66}}}, "over_the_hops": {"on_Ta_sites": {"substitution_energy_eV": {"count": 4, "mean": {"r²SCAN": 4.42, "PBEsol": 4.64, "RPBE": 4.63}, "r²SCAN's_range": [3.96, 5.03], "r²SCAN's_standard_error": 0.25, "methods'_agreement_beyond_0.05_eV": {"on_each_member's_sign": {"agree": 4, "disagree": 0}, "on_each_pair's_order": {"agree": 6, "disagree": 0}}}, "binding_to_the_vacancy_eV": {"count": 3, "mean": {"r²SCAN": 1.58, "PBEsol": 1.57, "RPBE": 1.57}, "r²SCAN's_range": [1.15, 2.12], "r²SCAN's_standard_error": 0.29, "methods'_agreement_beyond_0.05_eV": {"on_each_member's_sign": {"agree": 3, "disagree": 0}, "on_each_pair's_order": {"agree": 3, "disagree": 0}}}, "barrier_eV": {"count": 1, "mean": {"r²SCAN": 0.39, "PBEsol": 0.33, "RPBE": 0.38}, "methods'_agreement_beyond_0.05_eV": {"on_each_member's_sign": {"agree": 1, "disagree": 0}}}, "activation_over_the_host's_own_atom_eV": {"count": 1, "mean": {"r²SCAN": -2.52, "PBEsol": -2.88, "RPBE": -2.52}, "methods'_agreement_beyond_0.05_eV": {"on_each_member's_sign": {"agree": 1, "disagree": 0}}}}}, "hops": [{"hop": 1, "cell": 1, "between_sites_of": "Ta", "no_barrier": "From both sites the guest relaxed to within 1 Å of one place, so it makes no hop between them.", "doubts": ["Some of these results are doubtful; see the notes after them."], "substitution_energy_eV": {"r²SCAN": 4.09, "PBEsol": 4.32, "RPBE": 4.33}, "binding_to_the_vacancy_eV": {"r²SCAN": 1.46, "PBEsol": 1.46, "RPBE": 1.47}, "barrier_of_the_host's_own_atom_eV": {"r²SCAN": 0.95, "PBEsol": 1.05, "RPBE": 0.99}, "in_r²SCAN": {"with_no_vacancy": {"distance_from_the_site_Å": 0.6, "neighbours": {"C": {"count": 5, "shortest_Å": 2.53, "mean_Å": 2.64}, "Ta": {"count": 14, "shortest_Å": 2.94, "mean_Å": 3.46}}, "charge_e": 0.63, "volume_Å³": 14.1, "moment_μB": 0.0}, "at_the_start": {"neighbours": {"C": {"count": 5, "shortest_Å": 2.37, "mean_Å": 2.76}, "Ta": {"count": 13, "shortest_Å": 3.04, "mean_Å": 3.55}}, "charge_e": 0.69, "volume_Å³": 15.6, "moment_μB": 0.0, "atoms_near": "C -1.07 0.17 2.11; C 1.12 2.25 -0.71; C -1.61 -1.47 -1.58; C 1.76 -0.90 2.11; Ta 0.18 -2.12 -2.16; C -2.28 1.67 -1.54; Ta 1.66 1.20 -2.49; C 3.05 0.16 -1.11; C 0.43 -0.35 -3.29; Ta 1.35 -2.83 1.28; Ta -1.60 0.19 -3.04; C 0.04 -3.42 -0.37; Ta 0.46 3.26 1.07; Ta 0.01 -1.02 3.34; Ta -0.70 3.11 -1.61; Ta -2.16 -2.86 -0.13"}}, "notes_on_the_results": {"doubts": ["At the start, a host atom lies over 1 Å from its place in the hop of the host's own atom."]}}, {"hop": 2, "cell": 2, "between_sites_of": "Ta", "no_barrier": "The guest hardly rests at its start, as its path rises by under 0.05 eV, on the band or in the single points.", "no_binding": "The pair falls from its start with hardly any barrier, so that is no resting place.", "substitution_energy_eV": {"r²SCAN": 4.61, "PBEsol": 4.9, "RPBE": 4.89}, "barrier_of_the_host's_own_atom_eV": {"r²SCAN": 1.48, "PBEsol": 1.48, "RPBE": 1.42}, "vacancy's_formation_energy_with_no_guest_eV": {"r²SCAN": 2.58, "PBEsol": 2.63, "RPBE": 2.32}, "in_r²SCAN": {"with_no_vacancy": {"distance_from_the_site_Å": 0.4, "neighbours": {"C": {"count": 7, "shortest_Å": 2.41, "mean_Å": 2.63}, "Ta": {"count": 11, "shortest_Å": 2.88, "mean_Å": 3.25}}, "charge_e": 0.6, "volume_Å³": 12.9, "moment_μB": 0.0}, "at_the_start": {"neighbours": {"C": {"count": 8, "shortest_Å": 2.39, "mean_Å": 2.75}, "Ta": {"count": 11, "shortest_Å": 2.98, "mean_Å": 3.33}}, "charge_e": 0.63, "volume_Å³": 13.3, "moment_μB": 0.0, "atoms_near": "C -1.07 2.13 0.22; C -0.77 -2.39 -0.33; C 1.28 0.60 -2.16; C 0.50 -0.88 2.42; C 2.10 1.15 1.13; C -1.85 -0.34 -2.23; Ta -0.90 -2.22 1.77; Ta -0.26 -1.90 -2.37; C 0.68 1.85 -2.38; Ta 0.61 2.50 1.71; Ta 2.52 -0.89 1.62; Ta -2.56 1.43 -1.13; C -2.57 -1.02 1.57; Ta -2.81 -1.44 -0.54; Ta 2.38 1.99 -0.84; Ta 1.34 -3.10 -0.08; Ta 2.84 -0.71 -2.01"}}}, {"hop": 3, "cell": 2, "between_sites_of": "Ta", "no_barrier": "From both sites the guest relaxed to within 1 Å of one place, so it makes no hop between them.", "doubts": ["At the start, the guest lies over 1 Å from its place in the hop of the host's own atom."], "substitution_energy_eV": {"r²SCAN": 5.03, "PBEsol": 5.16, "RPBE": 5.13}, "binding_to_the_vacancy_eV": {"r²SCAN": 2.12, "PBEsol": 2.0, "RPBE": 2.06}, "barrier_of_the_host's_own_atom_eV": {"r²SCAN": 1.49, "PBEsol": 1.47, "RPBE": 1.4}, "vacancy's_formation_energy_with_no_guest_eV": {"PBEsol": 3.8, "RPBE": 3.34}, "in_r²SCAN": {"with_no_vacancy": {"distance_from_the_site_Å": 0.6, "neighbours": {"C": {"count": 7, "shortest_Å": 2.46, "mean_Å": 2.71}, "Ta": {"count": 13, "shortest_Å": 2.75, "mean_Å": 3.45}}, "charge_e": 0.64, "volume_Å³": 13.7, "moment_μB": 0.0}, "at_the_start": {"neighbours": {"C": {"count": 7, "shortest_Å": 2.33, "mean_Å": 2.79}, "Ta": {"count": 14, "shortest_Å": 2.9, "mean_Å": 3.7}}, "charge_e": 0.73, "volume_Å³": 15.4, "moment_μB": 0.0, "atoms_near": "C 0.72 -2.15 0.57; C 1.90 1.39 -1.27; C 0.62 1.04 2.44; C -1.59 1.31 -1.80; C -2.19 1.31 1.36; Ta 0.12 2.52 -1.43; C -2.08 -1.54 1.63; C -1.59 -2.28 -1.38; C 1.09 -0.05 3.10; Ta -2.82 -0.59 -1.76; Ta -1.55 0.12 3.04; Ta -0.58 2.84 2.04; Ta 0.09 -3.51 -0.65"}}}, {"hop": 4, "cell": 3, "between_sites_of": "Ta", "doubts": ["Some of these results are doubtful; see the notes after them."], "barrier_eV": {"r²SCAN": 0.39, "PBEsol": 0.33, "RPBE": 0.38}, "end_over_start_eV": {"r²SCAN": 0.03, "PBEsol": 0.0, "RPBE": 0.11}, "substitution_energy_eV": {"r²SCAN": 3.96, "PBEsol": 4.19, "RPBE": 4.16}, "binding_to_the_vacancy_eV": {"r²SCAN": 1.15, "PBEsol": 1.26, "RPBE": 1.18}, "activation_over_the_host's_own_atom_eV": {"r²SCAN": -2.52, "PBEsol": -2.88, "RPBE": -2.52}, "barrier_of_the_host's_own_atom_eV": {"r²SCAN": 1.77, "PBEsol": 1.96, "RPBE": 1.72}, "vacancy's_formation_energy_with_no_guest_eV": {"r²SCAN": 3.44, "PBEsol": 4.07, "RPBE": 3.24}, "log10_of_the_hop's_rate_per_s": {"100 °C": {"r²SCAN": 7.6, "PBEsol": 8.4, "RPBE": 7.8, "spread": 0.8}, "400 °C": {"r²SCAN": 10.2, "PBEsol": 10.7, "RPBE": 10.3, "spread": 0.5}}, "in_r²SCAN": {"with_no_vacancy": {"distance_from_the_site_Å": 0.2, "neighbours": {"C": {"count": 5, "shortest_Å": 2.53, "mean_Å": 2.63}, "Ta": {"count": 13, "shortest_Å": 3.12, "mean_Å": 3.35}}, "charge_e": 0.61, "volume_Å³": 14.1, "moment_μB": 0.0}, "at_the_start": {"neighbours": {"C": {"count": 5, "shortest_Å": 2.64, "mean_Å": 2.8}, "Ta": {"count": 12, "shortest_Å": 3.2, "mean_Å": 3.46}}, "charge_e": 0.67, "volume_Å³": 15.8, "moment_μB": 0.0, "atoms_near": "C 0.60 -1.32 -2.20; C -2.54 -0.04 0.98; C 2.10 1.51 1.17; C 1.26 1.73 -1.93; C -1.12 2.67 0.40; Ta -0.87 -0.06 -3.07; Ta -2.81 1.49 -0.55; Ta -1.69 -0.95 2.64; Ta 1.36 -2.23 1.97; Ta 2.25 -0.07 -2.38; Ta 1.37 0.74 2.97; C 0.31 -3.34 0.38; Ta 1.65 -2.83 -1.13; C -2.77 -0.22 -2.10; Ta -2.16 1.72 2.16; C 0.39 1.67 -3.06"}, "at_the_top": {"neighbours": {"C": {"count": 4, "shortest_Å": 2.53, "mean_Å": 2.67}, "Ta": {"count": 12, "shortest_Å": 3.04, "mean_Å": 3.57}}, "charge_e": 0.69, "volume_Å³": 16.3, "moment_μB": 0.0, "atoms_near": "C 1.39 -0.44 -2.07; C -2.03 0.90 1.25; C 1.07 -2.49 0.58; C -1.99 0.71 -1.91; Ta -1.00 -0.04 2.87; Ta -0.09 0.85 -2.92; Ta -2.09 2.44 -0.37; Ta 2.42 -1.96 -0.95; Ta 2.08 -1.34 2.16; C -1.79 -3.08 0.41"}, "moving_most_across_the_top": "the guest", "at_the_end": {"neighbours": {"C": {"count": 6, "shortest_Å": 2.5, "mean_Å": 2.66}, "Ta": {"count": 12, "shortest_Å": 3.11, "mean_Å": 3.42}}, "charge_e": 0.66, "volume_Å³": 14.7, "moment_μB": 0.0}, "jump_Å": 2.18, "neighbours_left_behind": 10, "other_atoms_that_moved_over_1_Å": [], "band": [[0.0, 0.0], [0.2, 0.05], [0.5, 0.2], [0.9, 0.36], [1.2, 0.42], [1.4, 0.39], [1.9, 0.17], [2.2, 0.08]], "moved_with_spin": false, "rise_in_the_cell's_pressure_from_start_to_top_GPa": 0.04, "estimated_change_at_a_relaxed_volume_eV": {"barrier": 0.0}}, "notes_on_the_results": {"doubts": ["At the start, a host atom lies over 1 Å from its place in the hop of the host's own atom."]}}], "run_times": ["r²SCAN relaxations and elastic bands in our DFT code, for a hop into a vacancy, 4 runs (111 atoms): 25 to 54 s each on one H200.", "searches for lower electronic states, and single points in r²SCAN, PBEsol and RPBE, in our DFT code, 6 runs (111 to 112 atoms): 33 to 118 s each on one H200.", "a search for paths on the learned potential PET-MAD-S 1.6, 4 runs (111 atoms): 73 to 697 s each on 4 vCPUs (AMD EPYC).", "r²SCAN relaxations and elastic bands in our DFT code, for a hop into a vacancy, 4 runs (111 atoms): 18 to 54 s each on one H100.", "searches for lower electronic states, and single points in r²SCAN, PBEsol and RPBE, in our DFT code, 9 runs (111 to 112 atoms): 33 to 103 s each on one H100.", "r²SCAN relaxations in our DFT code, of a guest on the host's site, 4 runs (112 atoms): 198 to 343 s each on 8 vCPUs (AMD EPYC, Intel Xeon).", "r²SCAN relaxation of an element's crystal in our DFT code, 2 runs (1 atoms): 8 to 11 s each on 8 vCPUs (AMD EPYC).", "PBEsol relaxation of an element's crystal in our DFT code, 2 runs (1 atoms): 7 to 8 s each on 8 vCPUs (AMD EPYC).", "RPBE relaxation of an element's crystal in our DFT code, 2 runs (1 atoms): 8 to 9 s each on 8 vCPUs (AMD EPYC)."]}